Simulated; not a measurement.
{"step": "CoCp(CO)2* → Co(cyclo[CCHCHCHCH])(CO)2* + H*", "covered_by": "H*, 24 in the cell, or 15.4 a nm²", "abbreviations": {"Cp": "cyclopentadienyl, C5H5"}, "face": "CoSi(100)", "about": "Part of a network of reactions for the thermal atomic layer deposition of CoSi on itself. The slab was cut from the crystal at rev-vdW-DF2's lattice (a = 4.419 Å), and is 7.5 Å thick, with its lowest 50% of atoms held and Co and Si outermost. In rev-vdW-DF2 it had the lowest surface energy, by only 1 to 3%, of 29 endings of 6 low-index faces that aren't polar, each in its smallest cell, at chemical potentials midway between those of the film's equilibria with its two neighbouring solids. In rev-vdW-DF2's tests of this slab with Cl, CO and an adatom, a finer k-mesh than the energies' moved an energy of adsorption by up to 0.008 eV (0.5%), a wider cell (where the site was the same) by 0.005 eV (0.3%), and more held layers by 0.01 eV (0.7%), where the percentages are of those energies' mean size. The clean slab has no moment in rev-vdW-DF2, but r²SCAN+rVV10 has a magnetic state that is 20 meV an atom lower, which isn't used.", "method": "Plane-wave PAW DFT in our DFT code. rev-vdW-DF2 made the structures and vibrations, from starts that learned potentials proposed, and r²SCAN+rVV10, optB88-vdW and RPBE are single points on those structures. optB88-vdW is close kin to rev-vdW-DF2, so their agreement shows little. RPBE has no dispersion, so it binds large fragments too weakly, to the slab and to each other. A star marks what is adsorbed. Energies are electronic, with no zero-point energy unless they say so. PET-MAD ran with D3 dispersion. The slab is Co64Si64, with its lowest 64 atoms held, in a cell of 1.56 nm² by 25 Å, with a dipole correction. Its k-mesh is 2×2 shifted for structures and 2×2 shifted for energies, which are extrapolated from a Gaussian smearing of 0.2 eV. Each energy had a search for lower electronic states. rev-vdW-DF2's also tested for a magnet, and the other methods have spin only where it found one. In a bond or a structure the slab's atoms are marked (s) and the layer's (l), and z is from the slab's highest atom under the layer alone. Atoms count as bonded within 1.22 times the sum of their covalent radii plus 0.1 Å, and hollows of different stacking aren't told apart. Wavenumbers are with the slab held still, so by the reduced mass the stretch of a bond to one of its atoms is too low, by up to about half where that atom is much the lighter. The layer is held still too, so the stretch of a heavy atom's bond to one of its light atoms can be several times too low. The layer's copies are spectators, and whatever the equation names is added to them. Every structure has that same count, which stay whole on the slab but are arranged anew, and its energy is taken against the layer alone, as its own search arranged it, which needn't be the lowest way. What is added can squeeze the spectators into the rest of a small cell, which can cost more than on a wide face at this coverage. Only a metal atom that is added, bare or in a complex, may bond to spectators, and not if one of its ligands is their like. Any other bond to one counts as another species, and so as another step. Whether such a layer would form, or last at a process's temperature, isn't tested here. Each reactant and product is at its lowest found, in a cell of its own with the whole layer. But CoCp(CO)2* was sought by landing the free molecule, so a lower form may lie behind a barrier. A path may pass through such a form, and the values still count from the given one.", "the_layer_alone_in_rev-vdW-DF2": {"copies_by_their_bonds": {"H to 1 Co and 1 Si": 24}}, "search": "The learned potential PET-MAD began 18 scans and 40 guesses with the bonds half made, tried tops in 112 further arrangements of the spectators, and refined the lowest. DFT tried 1 of its lowest paths, and a lower one may exist. Moves between sites, of the spectators too, are taken to be faster than the step.", "known_errors": ["Against 15 barriers of small molecules on Ru, Rh, Ir and NiAl, derived from measurements (three are those of functionals that match molecular beams, one of them RPBE), the mean absolute error was 0.41 eV (46% of the mean size) in rev-vdW-DF2, 0.50 (55%) in r²SCAN+rVV10, 0.35 (39%) in optB88-vdW and 0.16 (18%) in RPBE. On average rev-vdW-DF2 put the 7 from the gas 0.56 eV (77%) too low, the 5 splittings on the surface 0.29 eV (31%) too low and the 3 recombinations 0.28 eV (22%) too high. In rev-vdW-DF2, 29 differences between them of over 0.2 eV (0.87 on average) were 58% off, and 86% had the right sign. So rev-vdW-DF2 missed our pass mark (0.2 eV and 25%, with differences under 50% off and 85% right in sign). RPBE met it. Trends between faces are barely tested. No measured case had a halogen, a precursor or a large ligand, or was on Mo or a silicide.", "In all 26 whole reactions that were checked against tabulated enthalpies (of metal halides, carbonyls and RuO₄), all four methods put the way from the gaseous precursor to the film too far uphill, by a mean 1.6 to 1.9 eV a molecule (47% to 57% of the mean size). Their spread doesn't show this error, and how it's shared among the steps is unknown.", "That check is of clean faces. Among spectators only two values were checked, water's binding among O on Ru and CO's barrier to burning among O on Rh (with 0.44 of a layer, against the measured 0.5), and the mean absolute error was 0.18 eV (20% of the mean size) in rev-vdW-DF2, 0.33 (37%) in r²SCAN+rVV10, 0.18 (21%) in optB88-vdW and 0.27 (30%) in RPBE. These are too few for a pass.", "A lower arrangement may exist. A fragment that is no step's reactant has seldom had such a start.", "Of 161 random states and tops on covered faces, a search twice as long from another seed found one lower by over 0.1 eV for 29 (18%), by 1.12 eV at most, and only a higher one for 25. It found one for 1 of the 2 that had none.", "In 14 random cases with no spin in the narrower cells, VASP's r²SCAN+rVV10 gave the saddles' heights over their two ends within 0.008 eV of this program's on average (1.0% of their mean size), and 0.04 eV at worst."], "outcome": "The top is a saddle that was converged on DFT's forces, with a negative curvature along its mode. DFT relaxations from its two sides gave the structures before and after it. Those could stop at 0.05 eV/Å, so either may be a shelf and no true minimum.", "top_above_the_reactants_eV": {"covered": {"rev-vdW-DF2": 0.62, "r²SCAN+rVV10": 0.61, "optB88-vdW": 0.76, "RPBE": 0.86, "range": "0.25 eV, 35% of their mean size (0.15 eV without RPBE)"}, "clean": {"rev-vdW-DF2": 0.12, "r²SCAN+rVV10": 0.07, "optB88-vdW": 0.24, "RPBE": 0.34}}, "top_above_the_free_molecule_eV": {"covered": {"rev-vdW-DF2": -0.83, "r²SCAN+rVV10": -1.07, "optB88-vdW": -0.73, "RPBE": 1.13, "range": "2.20 eV, 234% of their mean size (0.34 eV without RPBE)", "signs": "differ, but only by RPBE's"}, "clean": {"rev-vdW-DF2": -2.1, "r²SCAN+rVV10": -2.43, "optB88-vdW": -2.03, "RPBE": -0.45}}, "rise_of_the_top_from_the_clean_face_eV": {"rev-vdW-DF2": 1.27, "r²SCAN+rVV10": 1.36, "optB88-vdW": 1.3, "RPBE": 1.58, "range": "0.31 eV, 23% of their mean size (0.09 eV without RPBE)", "signs": "agree"}, "entrance": "PET-MAD pressed the molecule through the layer onto the slab and lifted it off in several ways, and DFT relaxed only the highest point of the lowest one or two, with the height of its centre held and springs that keep its bonds from stretching far, which can raise it. A point whose layer then moved by over 0.8 Å is passed over, so the easiest way in may be lower. It lay 3.7 Å from the slab, and at -0.32 eV against the free molecule in rev-vdW-DF2. So no clear barrier over the gas was seen, but the potential may hide one further in.", "rates": {"about": "By transition-state theory, at kT/h over the highest in free energy of the top and the two sides, with no tunnelling, diffusion or count of equivalent paths. Where two fragments meet, a constant is per site, and is to be multiplied by both coverages. The adsorbate's atoms vibrate harmonically on a rigid slab, with imaginary modes and those under 50 cm⁻¹ raised to that, which understates the entropy of what is loosely bound. They leave out the layer's own vibrations and the entropy of its arrangements. The products apart have no energy here, so no rise to them is counted.", "°C": [200, 300, 400], "forward": {"rev-vdW-DF2_zero_point_change_to_the_top_eV": -0.16, "rev-vdW-DF2_prefactor_over_the_top_at_300_°C_per_s": "1.9e+12", "log10_rate_constant_per_s": {"rev-vdW-DF2": [7.2, 8.2, 8.8], "r²SCAN+rVV10": [7.4, 8.3, 8.9], "optB88-vdW": [5.8, 7.0, 7.8], "RPBE": [4.8, 6.1, 7.1], "range": [2.6, 2.2, 1.8], "range_without_RPBE": [1.6, 1.3, 1.1]}}, "from_the_gas": {"about": "Of an ideal gas that is trapped at every collision, and then either leaves or takes this step, on 15 sites a nm². It assumes a free way to where the path begins, which may be a ready hole in the layer, so the real chance may be orders of magnitude lower.", "collisions_per_site_and_s_at_10_Pa": [6000.0, 5500.0, 5000.0], "log10_chance_per_collision_if_the_way_in_is_free": {"rev-vdW-DF2": [0.0, 0.0, -0.1], "r²SCAN+rVV10": [0.0, 0.0, 0.0], "optB88-vdW": [0.0, -0.1, -0.4], "RPBE": [-17.6, -15.6, -14.1], "range": [17.6, 15.6, 14.1], "range_without_RPBE": [0.0, 0.1, 0.4]}}}, "in_rev-vdW-DF2": {"apart": {"CoCp(CO)2*": "Co to 1 Co and 1 Si; C to 1 Co", "H*": "H to 1 Co and 1 Si"}, "along_the_path": {"before": {"eV_against_the_top_on_the_structures_mesh": -0.01, "parting_C2–H3_Å": 1.27, "bonded": "Co to 1 Co and 1 Si; C to 1 Co (×2); H to 1 Co"}, "top": {"eV_against_the_top_on_the_structures_mesh": 0.0, "parting_C2–H3_Å": 1.45, "bonded": "Co to 1 Co and 1 Si; C to 1 Co (×2); H to 1 Co"}, "after": {"eV_against_the_top_on_the_structures_mesh": -0.24, "parting_C2–H3_Å": 2.38, "bonded": "Co to 1 Co and 1 Si; C to 1 Co (×2); H to 1 Co"}}, "at_the_top": {"bonds_to_the_slab_Å": {"Co1–Si(s)": [2.41], "Co1–Co(s)": [2.55], "C2–Co(s)": [2.01], "H3–Co(s)": [1.52], "C14–Co(s)": [1.81]}, "own_bonds_Å": {"Co1–C2": 2.31, "Co1–C4": 2.13, "C2–C4": 1.45, "Co1–C6": 2.04, "C4–C6": 1.43, "Co1–C8": 2.1, "C6–C8": 1.44, "Co1–C10": 2.21, "C2–C10": 1.46, "C8–C10": 1.41, "Co1–C12": 1.73, "C12–O13": 1.16, "Co1–C14": 2.03, "C14–O15": 1.18}, "bader_charge_e": -0.41, "bader_charges_e": {"Co1": 0.49, "C2": -0.2, "C4": -0.11, "C6": -0.1, "C8": -0.09, "C10": -0.1, "C12": 0.94, "O13": -1.11, "C14": 0.72, "O15": -1.12}, "work_function_eV": {"the_layer_alone": 4.58, "with_it": 4.2}, "wavenumbers_cm-1": "457i 66 84 93 101 120 153 169 214 230 245 299 348 376 399 448 469 512 521 544 550 576 605 797 814 820 831 876 911 990 1033 1050 1104 1166 1272 1335 1383 1392 1793 1877 1989 3121 3128 3150 3158", "to_the_nearest_spectators_Å": ["H11–H(l) 1.94", "H5–H(l) 2.00", "H5–H(l) 2.24"], "structure_Å": "Co1 0.00 0.00 2.11; C2 -1.97 -1.16 1.78; H3 -3.19 -1.90 1.54; C4 -0.93 -1.89 2.46; H5 -0.51 -2.84 2.14; C6 -0.55 -1.21 3.65; H7 0.17 -1.56 4.39; C8 -1.33 0.00 3.73; H9 -1.28 0.75 4.52; C10 -2.15 0.04 2.59; H11 -2.86 0.84 2.37; C12 1.57 0.25 2.77; O13 2.61 0.43 3.26; C14 0.03 1.99 1.74; O15 0.00 2.85 2.56; Si(s) 1.06 -0.73 0.07; Co(s) 0.10 1.46 0.02; Co(s) -2.87 -1.70 0.07; H(l) -3.17 1.30 0.51; H(l) -0.90 -4.53 1.14; H(l) 1.02 -3.86 0.86"}}, "notes": ["In RPBE the reactant lies above the free molecule at this structure, so barriers and rates from that state mean little there."], "run_times": ["a search for a fragment's layers with the learned potential PET-MAD (165 atoms): 6,448 s on 16 vCPUs (Intel Xeon).", "anneals by molecular dynamics, and relaxations with a learned potential, and not DFT (152 atoms): 93 s on one shared H100.", "relaxations with a learned potential, and not DFT (152 atoms): 2 s on one shared H100.", "rev-vdW-DF2 relaxation of a slab in our DFT code, 4 runs (152 atoms): 98 to 201 s each on 16 vCPUs (AMD EPYC).", "rev-vdW-DF2 single point on a slab in our DFT code, with a search for lower electronic states, 4 runs (152 to 167 atoms): 52 to 1,377 s each on 16 vCPUs (AMD EPYC, Intel Xeon).", "a search for a fragment's poses with the learned potential PET-MAD (143 atoms): 3,022 s on 16 vCPUs (AMD EPYC).", "a search for a step's saddles with the learned potential PET-MAD, 2 runs (143 to 167 atoms): 1,720 to 4,591 s each on 16 vCPUs (AMD EPYC).", "a search for a fragment's poses among spectators with the learned potential PET-MAD (167 atoms): 2,126 s on 16 vCPUs (Intel Xeon).", "rev-vdW-DF2 search for a saddle and its ends in our DFT code, with the learned potential PET-MAD choosing the steps (167 atoms): 1,675 s on 16 vCPUs (Intel Xeon).", "r²SCAN+rVV10 single point on a slab in our DFT code, with a search for lower electronic states, 2 runs (152 to 167 atoms): 201 to 216 s each on 16 vCPUs (AMD EPYC).", "optB88-vdW single point on a slab in our DFT code, with a search for lower electronic states, 2 runs (152 to 167 atoms): 39 to 58 s each on 16 vCPUs (AMD EPYC).", "RPBE single point on a slab in our DFT code, with a search for lower electronic states, 2 runs (152 to 167 atoms): 28 to 66 s each on 16 vCPUs (AMD EPYC).", "rev-vdW-DF2 force constants of an adsorbate by finite differences in our DFT code, 3 runs (167 atoms): 1,442 to 2,053 s each on 16 vCPUs (Intel Xeon)."]}